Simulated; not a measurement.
{"formula": "SrY4Te6", "space_group": "Cmcm", "property": "orbital make-up of the electronic states", "method": {"name": "r²SCAN+rVV10, with Löwdin's projections of the states", "program": "our DFT code", "known_error": "In our tests on 61 crystals, our DFT code and VASP agreed within 0.05 eV on a centre and 1 point on a share nine times in ten, but another choice of orbitals often changes a share by 10 to 60% of itself, and typically moves a centre by 0.1 eV, or by 0.3 for an early metal's d and 0.7 for a metal's p."}, "notes": ["Our DFT code projects the states on free atoms' orbitals, made orthogonal by Löwdin's method, and our own script averages over energy, so counts and shares are approximate.", "A shell's centre is the mean energy of the middle 80% of its filled states, over all its element's atoms, and its marks are the means around their 10% and 90% points. Its count includes its share of the bonds, so a formally empty shell has one too.", "Energies are from the Fermi level, and states are counted down to −17 eV. A shell may have gaps between its marks, so its centre is a mean and needn't be a level. Weight in a distant band can pull a mark far out, and the centre too.", "Densities of states are of both spins, and are converged to about 5%, except beside narrow peaks and in dips. Those at the Fermi level are averaged over about 0.1 eV, so beside a steep edge they take in its tail.", "The rest of the states lies in shells that aren't named, such as most elements' outer s, or in no orbital, as between the atoms. Most metals' empty p shells aren't projected on, so their neighbours' counts and shares take in part of that weight.", "The empty d shell of Sr is projected on for the shares, and not for the counts.", "The d shells of Sr and Y are wide enough to take in part of the neighbours' states, so their weight in the filled states and at the Fermi level can be too high.", "These states are calculated without spin–orbit coupling, which would split Te 5p."], "values": {"filled_shells": {"Y 4d": {"electrons_per_atom": 2.1, "centre_eV": null, "lower_mark_eV": null, "upper_mark_eV": -0.3}, "Te 5s": {"electrons_per_atom": 1.7, "centre_eV": -12.11, "lower_mark_eV": -12.9, "upper_mark_eV": -11.0}, "Te 5p": {"electrons_per_atom": 4.7, "centre_eV": -3.72, "lower_mark_eV": -5.3, "upper_mark_eV": -2.3}}, "states_at_the_fermi_level_per_eV_per_atom": 0.33, "mean_states_per_eV_per_atom_in_ranges_from_the_fermi_level": {"−1.5 to 0 eV": 0.12, "−0.3 to 0 eV": 0.3, "0 to 0.3 eV": 0.41, "0 to 1.5 eV": 0.61}, "shares_at_the_fermi_level_percent": {"Y 4d": 80, "Te 5p": 11, "Sr 4d": 2, "Te 5s": 1, "the rest": 7}, "states_at_the_fermi_level_per_eV_per_atom_of_its_element": {"Sr 4d": 0.07, "Y 4d": 0.74, "Te 5s": 0.003, "Te 5p": 0.067}}, "structure": {"cell": {"a": 4.367, "b": 14.318, "c": 22.47}, "sites": [["Sr", "4c", 0, 0.1596, 0.25], ["Y", "8f", 0, 0.0906, 0.6267], ["Y", "8f", 0, 0.3592, 0.5376], ["Te", "4a", 0, 0, 0], ["Te", "4c", 0, 0.8287, 0.25], ["Te", "8f", 0, 0.2689, 0.0887], ["Te", "8f", 0, 0.4519, 0.6605]], "relaxed_in": "r²SCAN+rVV10", "starting_structure": "a calculated one from the Alexandria database"}, "ground_state": {"method": "r²SCAN+rVV10", "program": "our DFT code", "energy_above_hull_meV_per_atom": 31, "magnetic_order": "none"}, "notes_on_the_results": {"notes": ["Part of Y 4d lies far down, among the s bands, which pull its lower mark down to −9.5 eV, and can pull its centre too, which comes out at −3.62 eV, so neither is given as a value.", "Within 1.5 eV of the Fermi level the density of states, per eV and atom and averaged over about 0.1 eV, is highest (1.23) at the upper end of that range. Unaveraged, it is under 0.002, as in a gap or a very light band, from about −1.43 to −1.18 eV."]}, "run_times": {"this_property": ["Our DFT code, r²SCAN+rVV10 single point with density of states, 2 runs (22 atoms, 243 k-points, 768-point k-mesh for the density of states): 98 s to 3.5 min each on 16 vCPUs.", "Of these, the runs added for the analysis of the shells (methods run: r²SCAN+rVV10) used 26 vCPU-minutes.", "Of these, the runs added for the analysis of the Fermi level (methods run: r²SCAN+rVV10) used 56 vCPU-minutes.", "A calculation may also rest on runs that weren't added for it."]}}